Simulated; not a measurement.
{"material": "amorphous SiO₂/largely crystalline HfO₂ with an oxide layer of 75% Sr and 25% Eu", "family": "dipole layers between amorphous silica and largely crystalline hafnia", "design": {"dopant": "Eu", "codopant": "Sr", "share": 75}, "added_cations_1e14_per_cm2": {"Eu": 1.81, "Sr": 5.44}, "method": "Learned potentials made this structure. NEP89 quenched the two films, and PET-MAD relaxed them, and then, with every mass set to 25 u, melted the middle of the stack at 5000 K, held it at 3200 K for 4.5 ps, cooled it to 1400 K in 9 ps and then to 100 K, and relaxed it. r²SCAN in VASP at 420 eV (PAW, Γ point, dipole correction) then relaxed it for up to 12 steps, towards 0.12 eV/Å. Atoms tagged 0 stayed where the potentials put them, and those tagged 2 moved as one body. A threshold shift is the vacuum step of a blank, which is the same stack with a layer of HfO₂, less this stack's. The learned potential is poor for open 4f shells, so it melted Y in place of Eu, and only the DFT relaxation tells the two apart. There Eu is trivalent, with its 4f electrons held in the core, so their levels are left out of the gap. Our DFT code has no PAW file of Eu, Gd or Yb with 4f in the core, so VASP calculated these cells. The undoped ones are our DFT code's.", "check_against_measurements": "This method missed its check: for six elements, differences between mean shifts were 0.32 V off, where 0.25 was allowed and predicting no change gives 0.44. That supports a large change's direction, and not its size. The other quantities are unchecked. No measured shift was compared for Eu. Measured with Sr alone, in other stacks: the most negative of five caps of unknown dose (Kirsch et al., Applied Physics Letters, 2008), whose shifts were 0.25 to 0.6 V in size (Sivasubramani et al., VLSI Symposium 2007).", "limits": "There is no silicon channel, gate metal or fixed charge, and the layer was put at the interface by hand. The potentials have no explicit long-range electrostatics. PET-MAD's energies favour large dipoles more than r²SCAN's do, so it probably exaggerates differences between layers. The slab's free faces can set its gap. The melt's height is fixed by an assumed volume for each oxide, which the added thickness mostly repeats.", "note": "This is one small glass. Its step scatters from glass to glass by 0.6 to 1.2 V, depending on the layer, so only the mean of many is a prediction. A state's shares are of its weight inside VASP's PAW spheres, and another division would give other shares.", "zero_of_the_shifts": "The blank only adds HfO₂ to HfO₂, which should shift nothing, yet its vacuum step lies 0.26 ± 0.05 V from that of the stack with no layer, for an unknown cause. So the zero of these shifts is unsure by about that much, and those from the blank were mostly more negative than the measured ones.", "threshold_shift_of_all_cells_V": {"mean": -1.008, "standard_error": 0.083, "cells": 128, "mean_from_the_stack_with_no_layer": -0.743}, "r2SCAN": {"vacuum_step_hafnia_less_silica_eV": -0.794, "slab_gap_eV": 4.253, "highest_filled_state_shares": {"O": 0.98, "Si": 0.01, "Hf": 0.0, "Eu": 0.0, "Sr": 0.01}, "lowest_empty_state_shares": {"O": 0.15, "Si": 0.0, "Hf": 0.83, "Eu": 0.01, "Sr": 0.0}, "threshold_shift_V": -1.028, "largest_force_left_eV_per_angstrom": 0.33, "dopants": {"Eu": {"effective_coordination_number": 5.47, "oxygen_bond_angstrom": 2.303, "share_of_its_oxygens_on_Si": 0.36, "share_of_its_oxygens_on_Hf": 0.64}, "Sr": {"effective_coordination_number": 4.37, "oxygen_bond_angstrom": 2.471, "share_of_its_oxygens_on_Si": 0.6, "share_of_its_oxygens_on_Hf": 0.4}}, "Si_O_Si_bridges": 43, "oxygens_on_one_Si": 10, "O_O_bonds": 0}, "structure_from_the_learned_potentials": {"cell_angstrom": [10.5, 10.5, 29.0], "elements": "O O Si O O O O O O Si Si Si Si O O Si O Si O O O Si Si O O Si O O Si O O O O Si O Si Si O O Si O O O O O O O O Si O O O Si O O O O Si Si Si Si O Si Si O O O O O Si O O Hf O O Hf O Hf Hf O O O Hf Hf O O Hf O Hf O Hf O O O Hf O Hf O O O O O Hf O O O O O O O O O O O O O O O O Hf O O Hf Hf O O O Hf O O Hf Hf O O O Hf O O Hf Hf O Hf Hf Hf O O O Eu O O O Sr Sr Sr Eu Sr O O O Sr Sr", "tags": "11001001010010001110111011101010100111100110100101100101011000010011101021212121212121112222221211111221222211121111211111121122221122221221212211111111111111111", "positions_angstrom": [[0.092, 2.292, 12.73], [4.704, 8.473, 9.965], [0.344, 5.976, 6.21], [9.718, 9.804, 5.398], [4.687, 2.614, 10.552], [4.152, 6.838, 7.896], [7.251, 0.693, 5.282], [2.315, 3.688, 12.692], [0.529, 8.757, 7.517], [8.27, 9.812, 10.662], [0.458, 9.596, 8.889], [3.5, 6.407, 6.47], [3.368, 4.864, 13.097], [6.832, 5.11, 6.76], [0.654, 3.058, 7.941], [5.507, 4.121, 6.628], [7.166, 0.03, 9.701], [1.484, 9.102, 11.38], [8.098, 5.537, 9.23], [6.113, 8.684, 7.902], [3.1, 4.552, 9.586], [5.63, 3.24, 11.69], [7.415, 5.454, 10.742], [4.323, 5.068, 6.013], [0.943, 0.116, 11.514], [5.805, 7.907, 11.069], [3.559, 5.011, 14.672], [5.189, 3.599, 8.136], [1.401, 2.028, 8.915], [5.562, 2.706, 5.756], [4.838, 4.49, 12.465], [8.28, 10.356, 7.486], [7.259, 8.659, 11.283], [6.818, 10.139, 8.169], [4.544, 0.043, 5.366], [3.975, 3.284, 9.219], [6.702, 2.155, 14.382], [6.084, 6.408, 10.568], [9.55, 9.318, 9.742], [5.759, 1.071, 5.92], [3.595, 9.379, 7.517], [2.933, 6.397, 12.595], [8.864, 0.23, 11.88], [9.48, 6.137, 7.139], [8.305, 2.134, 14.446], [8.721, 3.647, 7.49], [3.735, 7.748, 5.508], [1.669, 8.922, 9.74], [0.486, 8.895, 5.883], [1.153, 2.528, 10.426], [0.585, 7.891, 11.834], [1.92, 6.02, 6.687], [4.563, 8.34, 8.321], [0.285, 4.785, 11.605], [1.916, 9.595, 5.438], [6.911, 3.92, 10.971], [0.292, 7.362, 5.313], [3.512, 7.914, 13.043], [10.323, 0.661, 12.561], [8.717, 0.44, 6.014], [3.476, 9.358, 5.888], [0.119, 4.393, 5.731], [10.071, 3.192, 6.725], [0.954, 3.36, 11.791], [9.642, 1.796, 6.013], [0.574, 0.648, 8.513], [5.136, 7.844, 12.606], [2.995, 2.052, 8.637], [0.072, 10.436, 13.955], [8.234, 5.179, 7.627], [8.096, 5.93, 12.127], [5.866, 0.78, 7.516], [6.579, 5.748, 22.191], [6.523, 7.398, 15.923], [4.83, 6.862, 21.9], [6.633, 6.84, 17.819], [6.578, 4.376, 23.663], [4.88, 4.175, 19.572], [1.332, 3.085, 23.291], [4.593, 5.346, 17.828], [3.081, 4.376, 23.662], [6.498, 0.256, 20.106], [8.33, 8.335, 23.287], [3.178, 1.492, 18.335], [1.333, 9.59, 21.704], [2.945, 1.976, 16.424], [8.123, 4.327, 19.499], [1.443, 5.628, 17.998], [3.079, 5.748, 22.188], [3.08, 9.626, 23.663], [10.08, 0.502, 22.187], [10.08, 4.378, 23.664], [3.08, 1.935, 23.718], [6.58, 7.185, 23.716], [1.434, 9.323, 19.58], [1.332, 4.34, 21.707], [10.361, 6.977, 17.156], [9.994, 5.104, 19.97], [1.758, 8.127, 17.509], [3.103, 3.078, 19.595], [6.657, 8.243, 19.522], [8.328, 4.34, 21.708], [8.33, 3.084, 23.29], [4.743, 7.987, 17.921], [10.08, 1.937, 23.715], [3.079, 7.184, 23.713], [4.83, 1.613, 21.9], [10.08, 7.188, 23.715], [10.112, 5.642, 15.742], [0.787, 2.798, 18.489], [10.34, 8.149, 19.484], [8.328, 9.59, 21.703], [8.206, 10.5, 18.049], [10.112, 0.178, 20.008], [10.278, 0.973, 16.347], [8.489, 2.562, 18.426], [8.33, 6.864, 21.899], [3.132, 5.553, 20.042], [6.481, 5.559, 20.037], [6.667, 1.491, 18.591], [3.141, 0.234, 20.07], [6.561, 2.989, 19.964], [10.064, 1.269, 18.262], [6.58, 0.499, 22.19], [5.06, 2.688, 18.039], [4.878, 0.192, 18.069], [10.079, 9.628, 23.656], [1.331, 8.335, 23.287], [4.83, 9.586, 21.706], [1.332, 1.616, 21.9], [8.514, 9.071, 19.491], [1.366, 4.353, 19.551], [4.831, 4.338, 21.705], [6.581, 1.935, 23.716], [6.581, 9.626, 23.662], [4.83, 8.332, 23.289], [3.102, 8.183, 19.854], [8.33, 1.616, 21.899], [3.08, 0.499, 22.191], [3.125, 6.808, 18.353], [1.33, 6.865, 21.898], [4.889, 9.314, 19.589], [10.079, 5.75, 22.191], [4.831, 3.084, 23.289], [7.602, 5.094, 17.768], [8.526, 7.621, 17.924], [1.518, 0.168, 18.055], [4.306, 3.677, 16.182], [2.958, 9.021, 12.012], [3.212, 8.432, 14.532], [10.23, 8.435, 15.807], [8.475, 10.234, 15.336], [6.459, 5.808, 14.085], [5.023, 9.349, 15.871], [1.277, 9.838, 15.816], [10.247, 3.174, 15.276], [6.084, 2.181, 12.827], [6.2, 0.814, 15.175], [6.124, 3.535, 15.066], [1.513, 6.146, 9.997], [10.142, 6.455, 13.333]]}, "structure_after_r2SCAN": {"cell_angstrom": [10.5, 10.5, 29.0], "elements": "O O Si O O O O O O Si Si Si Si O O Si O Si O O O Si Si O O Si O O Si O O O O Si O Si Si O O Si O O O O O O O O Si O O O Si O O O O Si Si Si Si O Si Si O O O O O Si O O Hf O O Hf O Hf Hf O O O Hf Hf O O Hf O Hf O Hf O O O Hf O Hf O O O O O Hf O O O O O O O O O O O O O O O O Hf O O Hf Hf O O O Hf O O Hf Hf O O O Hf O O Hf Hf O Hf Hf Hf O O O Eu O O O Sr Sr Sr Eu Sr O O O Sr Sr", "tags": "11001001010010001110111011101010100111100110100101100101011000010011101021212121212121112222221211111221222211121111211111121122221122221221212211111111111111111", "positions_angstrom": [[0.176, 2.019, 12.748], [4.736, 8.402, 9.96], [0.344, 5.976, 6.21], [9.718, 9.804, 5.398], [4.688, 2.378, 10.402], [4.152, 6.838, 7.896], [7.251, 0.693, 5.282], [2.456, 3.354, 12.635], [0.529, 8.757, 7.517], [8.251, 9.693, 10.615], [0.458, 9.596, 8.889], [3.5, 6.407, 6.47], [3.505, 4.552, 13.022], [6.832, 5.11, 6.76], [0.654, 3.058, 7.941], [5.507, 4.121, 6.628], [7.151, -0.016, 9.713], [1.464, 8.864, 11.285], [8.11, 5.505, 9.225], [6.113, 8.684, 7.902], [3.101, 4.412, 9.61], [5.703, 2.928, 11.506], [7.371, 5.288, 10.694], [4.323, 5.068, 6.013], [0.935, -0.103, 11.386], [5.81, 7.765, 11.047], [3.628, 4.629, 14.615], [5.189, 3.599, 8.136], [1.425, 1.995, 8.867], [5.562, 2.706, 5.756], [4.98, 4.116, 12.436], [8.28, 10.356, 7.486], [7.287, 8.493, 11.201], [6.818, 10.139, 8.169], [4.544, 0.043, 5.366], [3.975, 3.178, 9.157], [6.632, 1.434, 14.074], [6.048, 6.252, 10.553], [9.533, 9.262, 9.682], [5.759, 1.071, 5.92], [3.595, 9.379, 7.517], [3.065, 6.051, 12.455], [8.857, 0.065, 11.856], [9.48, 6.137, 7.139], [8.214, 1.646, 14.33], [8.721, 3.647, 7.49], [3.735, 7.748, 5.508], [1.666, 8.799, 9.653], [0.486, 8.895, 5.883], [1.22, 2.353, 10.415], [0.567, 7.626, 11.689], [1.92, 6.02, 6.687], [4.563, 8.34, 8.321], [0.372, 4.531, 11.649], [1.916, 9.595, 5.438], [6.922, 3.717, 10.783], [0.292, 7.362, 5.313], [3.506, 7.591, 12.906], [10.352, 0.42, 12.474], [8.717, 0.44, 6.014], [3.476, 9.358, 5.888], [0.119, 4.393, 5.731], [10.071, 3.192, 6.725], [1.042, 3.11, 11.822], [9.642, 1.796, 6.013], [0.574, 0.648, 8.513], [5.132, 7.722, 12.567], [2.995, 2.003, 8.49], [0.119, 10.008, 13.745], [8.234, 5.179, 7.627], [8.081, 5.643, 12.092], [5.866, 0.78, 7.516], [6.354, 4.726, 21.82], [6.392, 6.458, 15.691], [4.605, 5.839, 21.529], [6.447, 5.907, 17.562], [6.353, 3.353, 23.292], [4.625, 3.213, 19.212], [1.107, 2.062, 22.92], [4.381, 4.4, 17.526], [2.856, 3.353, 23.291], [6.303, -0.723, 19.75], [8.105, 7.312, 22.916], [3.057, 0.506, 18.0], [1.108, 8.568, 21.333], [2.681, 0.9, 16.081], [7.9, 3.376, 19.144], [1.216, 4.785, 17.626], [2.854, 4.726, 21.817], [2.854, 8.603, 23.292], [9.855, -0.521, 21.816], [9.855, 3.356, 23.293], [2.855, 0.912, 23.347], [6.355, 6.162, 23.345], [1.254, 8.377, 19.212], [1.106, 3.317, 21.336], [10.178, 6.312, 16.87], [9.751, 4.207, 19.654], [1.616, 7.326, 17.293], [2.789, 2.147, 19.114], [6.463, 7.282, 19.224], [8.103, 3.317, 21.337], [8.105, 2.062, 22.92], [4.564, 7.04, 17.606], [9.855, 0.914, 23.344], [2.854, 6.162, 23.342], [4.605, 0.591, 21.529], [9.855, 6.165, 23.344], [9.768, 5.004, 15.467], [0.317, 2.086, 18.061], [10.138, 7.242, 19.051], [8.103, 8.567, 21.332], [7.993, 9.608, 17.706], [9.864, -0.793, 19.686], [10.068, 0.202, 16.114], [8.215, 1.639, 18.093], [8.104, 5.842, 21.528], [2.905, 4.588, 19.68], [6.251, 4.581, 19.656], [6.449, 0.558, 18.264], [2.988, -0.742, 19.696], [6.309, 2.045, 19.608], [9.822, 0.38, 17.99], [6.355, -0.524, 21.819], [4.817, 1.737, 17.684], [4.732, -0.766, 17.712], [9.854, 8.605, 23.286], [1.106, 7.312, 22.916], [4.605, 8.564, 21.335], [1.106, 0.594, 21.529], [8.289, 8.172, 19.142], [1.099, 3.482, 19.168], [4.606, 3.315, 21.334], [6.356, 0.912, 23.345], [6.356, 8.603, 23.291], [4.606, 7.31, 22.918], [2.915, 7.22, 19.55], [8.105, 0.593, 21.528], [2.855, -0.524, 21.82], [2.937, 5.898, 18.021], [1.105, 5.842, 21.527], [4.701, 8.336, 19.245], [9.854, 4.728, 21.82], [4.606, 2.061, 22.918], [7.451, 4.174, 17.406], [8.298, 6.775, 17.584], [1.272, -0.613, 17.844], [3.96, 2.818, 15.825], [2.914, 8.734, 11.942], [3.081, 7.989, 14.404], [10.161, 7.736, 15.486], [8.461, 9.539, 14.876], [6.903, 4.751, 14.172], [5.114, 8.487, 15.538], [1.31, 9.27, 15.529], [10.069, 2.583, 15.433], [6.222, 1.758, 12.492], [6.199, -0.035, 14.604], [5.842, 2.618, 14.888], [1.405, 5.918, 9.912], [10.126, 6.17, 13.263]]}, "run_times": ["melt and quench of 2 cells with the learned potential PET-MAD, 64 runs (161 atoms): 1,931 to 5,747 s each on 4 vCPUs (AMD EPYC, Intel Xeon).", "r²SCAN relaxation in VASP, 128 runs (161 atoms): 1,063 to 5,224 s each on 16 vCPUs (AMD EPYC, Intel Xeon).", "HSE06 single point in VASP, 4 runs (161 atoms): 1,303 to 2,457 s each on 16 vCPUs (AMD EPYC, Intel Xeon)."]}